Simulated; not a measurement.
{"formula": "Ba2AlPaS6", "space_group": "Fm-3m", "property": "refractive index and optical absorption", "method": {"name": "r²SCAN+rVV10 by independent particles, moved to HSE06's gap, without excitons, local fields, phonons or spin–orbit coupling", "program": "dft", "known_error": "In our tests on 54 crystals with direct gaps over 1.2 eV, it missed the refractive index measured below the gap by 3% on average, while Abbe numbers were about a quarter too high, and absorption near the edge was often only half the measured."}, "notes": ["If p, d or f levels of Pa form a band edge, spin–orbit coupling mixes them, which can brighten a weak or forbidden transition, though not one that parity forbids. r²SCAN+rVV10 misplaces the f levels of Pa, so the transitions from or to them are unreliable.", "The onsets share the error of HSE06's gap. In our three tests on gaps that end in an empty f level, HSE06 without spin–orbit coupling lay 0 to 1.1 eV above the measured optical gap.", "The remaining notes are on the crystal's structure and ground state.", "Few compounds of Pa have been made, so a missing competing phase is likelier than usual.", "The gap in r²SCAN+rVV10 is typically 20 to 30% too narrow, by our tests.", "With spin–orbit coupling a gap in r²SCAN+rVV10 is usually too narrow, so it needn't be nearer the real one than the gap without."], "caution": "Some of these results are doubtful; see the notes after them.", "values": {"refractive_index_at_long_wavelengths": 2.49, "electronic_permittivity": 6.18, "refractive_index_at_589_nm": 2.67, "abbe_number": null, "onset_of_direct_absorption_at_1_per_μm_eV": 2.91, "onset_above_band_gap_eV": 0.61, "onset_of_direct_absorption_at_10_per_μm_eV": 3.05, "direct_absorption_at_589_nm_per_μm": 0, "efficiency_of_an_ideal_solar_cell_0.5_μm_thick_by_direct_absorption_percent": 4.5}, "structure": {"cell": {"a": 9.938}, "sites": [["Ba", "8c", 0.25, 0.25, 0.25], ["Al", "4a", 0, 0, 0], ["Pa", "4b", 0.5, 0.5, 0.5], ["S", "24e", 0.2397, 0, 0]], "relaxed_in": "r²SCAN+rVV10", "starting_structure": "a calculated one from the Alexandria database"}, "ground_state": {"method": "r²SCAN+rVV10", "program": "dft", "energy_above_hull_meV_per_atom": 24, "magnetic_order": "none"}, "notes_on_the_results": {"notes": ["Every transition is moved up by 0.99 eV, which makes the least direct gap 2.59 eV, as in HSE06. The band gap in HSE06 is 2.30 eV, and without phonons nothing is absorbed between the two.", "The transition across r²SCAN+rVV10's least direct gap, at Γ, is forbidden or nearly so: its Kane energy 2|p|²/m is under 0.01 eV. The first transition at that point whose mean Kane energy is 1 eV or more lies 0.44 eV higher.", "Direct absorption that is under 1 per μm, but can still matter in a thick piece, begins at the least direct gap of 2.59 eV.", "Up to 10 eV, the mean ε₂, smoothed by 0.1 eV, has peaks of 5.3 at 3.4 eV, 6.8 at 4.8 eV, 9.1 at 5.6 eV and 7.6 at 8.3 eV.", "The index rises by 0.1912 from 656 to 486 nm, for an Abbe number of 8.7, which doesn't count, since the crystal absorbs at or near those wavelengths.", "Sunlight (AM1.5G) offers 8.9 mA/cm² above the band gap of 2.30 eV, of which a film 500 nm thick on a mirror, with no reflection at its front, absorbs 2.5 by direct transitions. With only the radiative loss of a perfect absorber with that gap, a film's efficiency would be 4.5%.", "Spin–orbit coupling, which is left out, narrows the least direct gap by 0.11 eV, and may move the onsets by as much."]}, "run_times": {"this_property": ["HSE06 single point (10 atoms, 4×4×4 k-mesh): 23 s on 16 vCPUs (Intel Xeon).", "r²SCAN+rVV10 single point with independent-particle optics (10 atoms, 4×4×4 k-mesh, 104 bands, k·p interpolation between the k-points): 37 s on 4 vCPUs (Intel Xeon).", "r²SCAN+rVV10 single point with independent-particle optics (10 atoms, 4×4×4 k-mesh, 1 k-point for the optics, 40 empty bands): 19 s on 4 vCPUs (Intel Xeon).", "Together these used 9.9 vCPU-minutes."]}}